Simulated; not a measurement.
{"formula": "Ba4CaTe5", "space_group": "R-3m", "property": "band gap", "method": {"name": "HSE06, without phonons or spin–orbit coupling, but for the values that name the coupling", "program": "dft", "known_error": "In our tests on 150 semiconductors to which it gave 1 to 4 eV, HSE06 missed the measured gap by 0.3 eV on average, and was up to about 1 eV too narrow in ionic ones."}, "notes": ["The change that spin–orbit coupling makes to the gap is from HSE06 made self-consistent with it.", "In our tests on 16 gaps under 4 eV, HSE06 with the coupling was 0.2 eV narrower than measured on average, and it can be 1 eV narrower in an ionic crystal.", "Coordinates of k are in the reciprocal axes of the conventional cell."], "structure": {"cell": {"a": 4.863, "c": 59.753}, "sites": [["Ba", "6c", 0, 0, 0.2012], ["Ba", "6c", 0, 0, 0.3963], ["Ca", "3a", 0, 0, 0], ["Te", "3b", 0, 0, 0.5], ["Te", "6c", 0, 0, 0.0975], ["Te", "6c", 0, 0, 0.3051]], "relaxed_in": "r²SCAN+rVV10", "starting_structure": "a calculated one from the Alexandria database"}, "values": {"band_gap_eV": 2.2, "gap_type": "indirect", "valence_top_at": "Γ", "conduction_bottom_at": "zone-boundary point k = (0, 0.5, 1)", "least_direct_gap_eV": 2.75, "least_direct_gap_at": "zone-boundary point k = (0, 0.5, 1)", "band_gap_with_spin_orbit_eV": 1.93, "least_direct_gap_with_spin_orbit_eV": 2.48}, "ground_state": {"method": "r²SCAN+rVV10", "program": "dft", "energy_above_hull_meV_per_atom": 18, "band_gap_eV": 1.81, "band_gap_with_spin_orbit_eV": 1.57, "magnetic_order": "none"}, "run_times": {"this_property": ["HSE06 single point with band energies (10 atoms, 25 k-points, bands at 3 k-points): 16 s on 16 vCPUs (AMD EPYC).", "HSE06 single point (10 atoms, 16 k-points): 11 s on 16 vCPUs (AMD EPYC).", "HSE06+SOC single point (10 atoms, 16 k-points): 63 s on 16 vCPUs (AMD EPYC).", "Together these used 24 vCPU-minutes."]}}